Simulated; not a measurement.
{"formula": "MgPdIn", "space_group": "I4mm", "property": "relaxed structure and formation energy", "method": {"name": "r²SCAN", "program": "dft", "known_error": "On alloys and other crystals with few anions or none in our tests, it missed measured formation enthalpies by 0.05 eV per atom and volumes by 1.5% on average. Its competing phases and elements may have used any of our builds. Put on one zero, their energies agreed within 0.13 meV per atom in nine of ten, but about one magnetic run in fifty ended in another state."}, "notes": ["A learned potential took the relaxation's first steps, and DFT finished it. No distortion of lower symmetry was looked for, except any that an order of spins or orbitals brings, so the crystal may be unstable against one.", "The hull is built from a list of measured and predicted phases of these elements, in the same method. Most of those were relaxed by a learned potential and then loosely by DFT, which in a few left the potential's cell as it was.", "In our tests the cohesive energies of 22 transition metals missed by 0.4 eV per atom on average, and a compound carries its elements' errors in proportion.", "The states at the Fermi level are averaged over about 0.1 eV.", "The formation energy is relative to hcp Mg, fcc Pd (ferromagnetic in r²SCAN, unlike the real metal; the moments lower that metal by about 10 meV per Pd atom) and tetragonal In."], "structure": {"cell": {"a": 3.408, "c": 9.309}, "sites": [["Mg", "2a", 0, 0, 0], ["Pd", "2a", 0, 0, 0.3537], ["In", "2a", 0, 0, 0.6891]], "relaxed_in": "r²SCAN", "before_relaxation": {"source": "a calculated one from the Alexandria database", "space_group": "I4mm", "cell": {"a": 3.437, "c": 9.398}, "sites": [["Mg", "2a", 0, 0, 0], ["Pd", "2a", 0, 0, 0.3559], ["In", "2a", 0, 0, 0.6904]]}}, "values": {"formation_energy_eV_per_atom": -0.531, "energy_above_hull_meV_per_atom": 16, "cohesive_energy_eV_per_atom": 3.27, "band_gap_eV": 0.0, "states_at_fermi_level_per_eV_per_atom": 0.27, "unenhanced_sommerfeld_coefficient_mJ_per_K2_per_mol_of_atoms": 0.64, "density_g_per_cm3": 7.54, "volume_Å3_per_atom": 18.01, "magnetic_order": "none", "dimensions_of_bonding": 3, "is_polar": true, "nearest_neighbours_Å": {"Mg–Pd": 2.77, "Pd–In": 2.86}, "neighbours": {"Mg": "5 Pd (4 at 2.77 and 1 at 3.29 Å) and 5 In (1 at 2.89 and 4 at 2.98 Å)", "Pd": "5 Mg (4 at 2.77 and 1 at 3.29 Å) and 5 In (4 at 2.86 and 1 at 3.12 Å)", "In": "5 Pd (4 at 2.86 and 1 at 3.12 Å), 5 Mg (1 at 2.89 and 4 at 2.98 Å) and 4 In at 3.41 Å"}, "shortest_distances_of_other_pairs_Å": {"Mg–Mg": 3.41, "Pd–Pd": 3.41}, "lowest_mixture_of_other_formulas": [{"formula": "MgPd2In2", "space_group": "P-3m1", "share_of_atoms": 0.556, "formation_energy_eV_per_atom": -0.617, "structure_is_from": "Alexandria"}, {"formula": "Mg2PdIn", "space_group": "P4/mmm", "share_of_atoms": 0.444, "formation_energy_eV_per_atom": -0.461, "structure_is_from": "Alexandria"}], "energy_above_that_mixture_meV_per_atom": 16}, "notes_on_the_results": {"notes": ["Another structure of this formula, one built by analogy with a form of CaPdIn, in space group Pnma, is level with the crystal, and its volume is about 4% larger.", "No lower state came from starting with parallel spins."]}, "run_times": {"relaxation_and_ground_state": ["The learned potential PET-MAD, first guess at the structure, which DFT may not use (3 atoms): 13 s on 4 vCPUs (AMD EPYC).", "r²SCAN single point, 4 runs (3 atoms): from 6 s (576 k-points, light settings) to 8 s (576 k-points, spin-polarised, light settings) on 4 vCPUs (AMD EPYC), summing to 28 s.", "r²SCAN relaxation (3 atoms, 800 k-points, 7 steps): 13 s on 4 vCPUs (AMD EPYC).", "r²SCAN relaxation (3 atoms, 4,000 k-points, 6 steps): 13 s on 16 vCPUs (AMD EPYC).", "r²SCAN single point with band energies (3 atoms, 864 k-points, bands at 348 k-points): 15 s on 4 vCPUs (AMD EPYC).", "Together these used 8.1 vCPU-minutes."]}}